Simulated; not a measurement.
{"formula": "LaCuGa3", "space_group": "I-4m2", "property": "optical response and colour of a metal", "method": {"name": "r²SCAN", "program": "dft", "known_error": "In our tests on 21 metals, its reflectance near 633 nm missed the measured one by 4 percentage points in the median, but by 19 to 28 in copper, TiN and AuAl₂, and in an earlier test by 38 in VN."}, "notes": ["The spectrum is that of independent particles, without local fields or spin–orbit coupling. The free electrons' damping isn't calculated, but taken as 0.1 eV. The transitions between bands are smeared by 0.1 eV, and their lifetimes, which would smooth peaks and dips, are left out.", "A reflectance is a flat surface's at normal incidence, and the colour is that of its mirror reflection in daylight. They and ε are means over polarisations. The film is free-standing and has that mean ε, and the sunlight is AM1.5G. The sphere is far smaller than the wavelength, and a value for a range is a mean over photon energy. The dip is the lowest clear local minimum from 390 to 750 nm, and its place is only rough.", "r²SCAN puts the filled d bands of Cu too high, so any transitions from them begin too low, in a true metal by some tenths of an eV. r²SCAN misplaces the f levels of La, so the transitions from or to them are unreliable.", "The lowest plasmon is taken as the first energy at which ε₁ rises through zero with an ε₂ under 2, or under 5 if that zero is sharp. The strongest peak of energy loss can lie far higher. Over 8 eV ε₁ often grazes zero, so the plasmon can be many eV wide, and another zero could have counted. Its energy hasn't been tested against measurement."], "values": {"unscreened_plasma_energy_of_free_electrons_eV": 4.74, "least_unscreened_plasma_energy_over_polarisations_eV": 4.29, "polarisation_of_plasmon_and_onset": "across c", "lowest_plasmon_eV": 13.76, "interband_onset_eV": null, "reflectance_percent": {"450 nm": 57, "550 nm": 56, "633 nm": 53, "650 nm": 53}, "permittivity_at_633_nm": {"ε1": 4.3, "ε2": 22}, "dip_in_reflectance": {"wavelength_nm": 700, "reflectance_percent": 53}, "interband_ε2": {"0.5 eV": 18, "0.75 eV": 29, "1 eV": 31, "1.25 eV": 29, "1.5 eV": 24, "2 eV": 22, "3 eV": 16, "5 eV": 8.9}, "colour_CIELAB": {"L*": 79, "a*": -1, "b*": -1, "C*": 2}, "sunlight_absorbed_by_an_opaque_piece_percent": 42, "daylight_through_a_10_nm_film_percent": 18, "width_of_hyperbolic_range_eV": 0.0, "absorption_of_a_small_sphere_in_water_um2_per_um3": {"400 to 700 nm": 13, "700 to 1350 nm": 5.2}, "mean_interband_ε2_from_800_to_2500_nm": 28}, "structure": {"cell": {"a": 4.252, "c": 10.526}, "sites": [["La", "2a", 0, 0, 0], ["Cu", "2c", 0, 0.5, 0.25], ["Ga", "2d", 0, 0.5, 0.75], ["Ga", "4e", 0, 0, 0.3802]], "relaxed_in": "r²SCAN", "starting_structure": "a calculated one from the Materials Project"}, "ground_state": {"method": "r²SCAN", "program": "dft", "energy_above_hull_meV_per_atom": 20, "magnetic_order": "none"}, "notes_on_the_results": {"notes": ["The free electrons' plasma energy is 4.74 eV (5.0 across c and 4.3 along c). The plasmon is given for light polarised across c, where the crystal conducts best. That polarisation's ε₁ first rises through zero at 0.89 eV, but with an ε₂ of 32 that is too damped to count as a plasmon. The lowest zero that is sharp, or has little loss, is the plasmon at 13.76 eV.", "Up to 8 eV, the mean ε₂ of the transitions between bands has a local peak of 31 at 1.0 eV. For light polarised across c, the ε₂ of the transitions between bands is already over 1 at 0.3 eV, the lowest energy that is looked at, so no onset is given. A clear window, in which it stays under 1 just above the plasmon, is looked for only where the plasmon lies under 5 eV.", "At 633 nm, by axis, ε is 7.6 + 22i across c and −2.2 + 22i along c. Depending on the polarisation, it reflects 51% across c and 57% along c, a contrast of 6 points.", "The absorption of a small sphere of it in water has no strong, clear peak between 0.5 and 5 eV, but rises to 59 μm² per μm³ by 5 eV. The sphere's plasmon needs ε₁ near −3.5 and a small ε₂.", "From 1.33 eV to 2.41 eV, ε₁ is negative for one polarisation and positive for another. But to count as hyperbolic it has to be larger in size than ε₂ in both, and no such range is 0.05 eV wide. Within that stretch it comes nearest at 2.20 eV, where ε is 5.4 + 27i across c and −2.2 + 19i along c.", "The remaining notes are on the crystal's structure and ground state.", "The crystal lies 20 meV per atom above another structure of this formula, a measured one (COD 4344611) in space group I4mm."]}, "run_times": {"this_property": ["r²SCAN single point with independent-particle optics (5 atoms, 600 k-points, 76 bands, k·p interpolation between the k-points): 1.7 min on 4 vCPUs (Intel Xeon)."]}}